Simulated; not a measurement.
{"formula": "SrFeO2", "space_group": "P4/mmm", "property": "magnetocrystalline anisotropy and orbital moments", "method": {"name": "r²SCAN with spin–orbit coupling, by second variation with a local stand-in for r²SCAN's exchange–correlation kernel in the spins' response", "program": "dft", "known_error": "On insulators with first-row d³ or high-spin d⁵ ions in our tests, it missed the measured anisotropy by up to 0.35 meV per magnetic atom."}, "notes": ["Spin–orbit coupling is added to the collinear state by second variation. In r²SCAN the spin moments within atomic spheres are Fe ±3.32 μB. This calculation leaves out the U, so its moments and gap differ from the ground state's. Without spin–orbit coupling, and on a rough k-mesh, the gap is about 0.8 eV.", "Orbital moments are means over a site's atoms, within atomic spheres, in second variation, and positive where parallel to the atom's spin.", "None of the insulators with first-row d³ or high-spin d⁵ ions that we set against measurement had a measured anisotropy over 0.3 meV per magnetic atom. Where the calculated one was larger, PBE and r²SCAN have differed by as much as a factor of two or three.", "The finest k-mesh has 1,000 points, with 71 empty bands and a smearing of 0.05 eV.", "The anisotropy is for 0 K, and includes the dipolar energy. We haven't tested the orbital moments against measurements.", "The remaining notes are on the crystal's structure and ground state.", "In our tests on oxides, the gap in r²SCAN with a U missed measured ones by 0.5 eV on average, and was about as often too wide as too narrow.", "r²SCAN+U can choose the wrong magnetic order, or give one to a crystal that really has none."], "caution": "The crystal's structure or ground state is in some doubt; see the notes after the results.", "values": {"anisotropy_constant_MJ_per_m3": -3.09, "anisotropy_energy_meV_per_magnetic_atom": -1.1, "easy_plane_at_right_angles_to": "c", "direction_is_clear_of_the_known_error": true, "orbital_moments_μB": {"spins along c": {"Fe": 0.011}, "spins along a": {"Fe": 0.042}}}, "structure": {"cell": {"a": 4.006, "c": 3.456}, "sites": [["Sr", "1a", 0, 0, 0], ["Fe", "1d", 0.5, 0.5, 0.5], ["O", "2e", 0, 0.5, 0.5]], "relaxed_in": "r²SCAN+U (U = 2.5 eV on Fe)", "starting_structure": "a measured one from the Crystallography Open Database"}, "measured": ["The measured direction of the moments is in the basal plane, at 293 K, by neutron diffraction, on a powder (Tsujimoto et al., Nature, 2007).", "A measured direction is that of the real order, which may not be the calculated one, and can change with temperature."], "ground_state": {"method": "r²SCAN+U", "program": "dft", "energy_above_hull_meV_per_atom": 26, "magnetic_order": "antiferromagnetic"}, "notes_on_the_results": {"notes": ["In the calculated order, spins are opposed in all of the Fe–Fe pairs at 3.46 Å and in all at 4.01 Å. The real crystal's pattern can be another.", "The spins lie in the plane at right angles to c. Along c they cost 1.07 meV per magnetic atom more, so K = −3.09 MJ/m³.", "In meV per magnetic atom, the energy along a less that along c is made of −1.05 from spin–orbit coupling in second variation and −0.02 from the dipolar fields of every atom's moment, an anion's too (without a sample's shape). Half the change in each element's spin–orbit energy is Sr −0.01, Fe −1.09, O +0.05. That splits what two elements cause together equally between them, and would add up to the first part if second order were exact.", "The remaining notes are on the crystal's structure and ground state.", "The lowest calculated mixture of competing phases rests on the fitted energy of Fe, with which that metal's compounds are usually off by 0.1 eV for each of its atoms, and seldom by over 0.3. Alloys and other metal-rich compounds of Fe are left out in r²SCAN+U, and one of them might lower the mixture."]}, "run_times": {"this_property": ["r²SCAN single point with force-theorem magnetic anisotropy, 2 runs (8 atoms, 5×5×5 k-mesh, spin-polarised): 17 s and 48 s (10×10×10 k-mesh for the non-self-consistent bands) on 4 vCPUs (AMD EPYC).", "pymatgen, Ewald sums of magnetic dipoles: 1 s on 4 vCPUs (AMD EPYC).", "Together these used 4.4 vCPU-minutes."]}}